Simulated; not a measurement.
{"formula": "Ti2Ge", "space_group": "I4/mcm", "property": "optical response and colour of a metal", "method": {"name": "r²SCAN", "program": "dft", "known_error": "In our tests on 21 metals, its reflectance near 633 nm missed the measured one by 4 percentage points in the median, but by 19 to 28 in copper, TiN and AuAl₂, and in an earlier test by 38 in VN."}, "notes": ["The spectrum is that of independent particles, without local fields or spin–orbit coupling. The free electrons' damping isn't calculated, but taken as 0.1 eV. The transitions between bands are smeared by 0.1 eV, and their lifetimes, which would smooth peaks and dips, are left out.", "A reflectance is a flat surface's at normal incidence, and the colour is that of its mirror reflection in daylight. They and ε are means over polarisations. The film is free-standing and has that mean ε, and the sunlight is AM1.5G. The sphere is far smaller than the wavelength, and a value for a range is a mean over photon energy.", "The lowest plasmon is taken as the first energy at which ε₁ rises through zero with an ε₂ under 2, or under 5 if that zero is sharp. The strongest peak of energy loss can lie far higher. Over 8 eV ε₁ often grazes zero, so the plasmon can be many eV wide, and another zero could have counted. Its energy hasn't been tested against measurement."], "structure": {"cell": {"a": 6.184, "c": 5.064}, "sites": [["Ti", "8h", 0.1517, 0.6517, 0], ["Ge", "4a", 0, 0, 0.25]], "relaxed_in": "r²SCAN", "starting_structure": "a calculated one from the Alexandria database"}, "values": {"unscreened_plasma_energy_of_free_electrons_eV": 3.38, "least_unscreened_plasma_energy_over_polarisations_eV": 2.65, "polarisation_of_plasmon_and_onset": "along c", "lowest_plasmon_eV": 17.9, "interband_onset_eV": null, "reflectance_percent": {"450 nm": 48, "550 nm": 53, "633 nm": 54, "650 nm": 54}, "permittivity_at_633_nm": {"ε1": 2.2, "ε2": 23}, "interband_ε2": {"0.5 eV": 38, "0.75 eV": 35, "1 eV": 32, "1.25 eV": 26, "1.5 eV": 22, "2 eV": 22, "3 eV": 13, "5 eV": 13}, "colour_CIELAB": {"L*": 77, "a*": 2, "b*": 5, "C*": 5}, "sunlight_absorbed_by_an_opaque_piece_percent": 45, "daylight_through_a_10_nm_film_percent": 25, "width_of_hyperbolic_range_eV": 0.0, "absorption_of_a_small_sphere_in_water_um2_per_um3": {"400 to 700 nm": 15, "700 to 1350 nm": 5.1}, "mean_interband_ε2_from_800_to_2500_nm": 30}, "ground_state": {"method": "r²SCAN", "program": "dft", "energy_above_hull_meV_per_atom": 60, "magnetic_order": "none"}, "notes_on_the_results": {"notes": ["The free electrons' plasma energy is 3.38 eV (2.7 across c and 4.5 along c). The plasmon is given for light polarised along c, where the crystal conducts best. That polarisation's ε₁ first rises through zero at 1.78 eV, but with an ε₂ of 17 that is too damped to count as a plasmon. The lowest zero that is sharp, or has little loss, is the plasmon at 17.90 eV.", "Up to 8 eV, the mean ε₂ of the transitions between bands has a local peak of 13 at 5.6 eV. For light polarised along c, the ε₂ of the transitions between bands is already over 1 at 0.3 eV, the lowest energy that is looked at, so no onset is given. A clear window, in which it stays under 1 just above the plasmon, is looked for only where the plasmon lies under 5 eV.", "At 633 nm, depending on the polarisation, it reflects 55% across c and 53% along c, a contrast of 2 points.", "Between 0.5 and 5 eV, a small sphere of it in water absorbs with its most prominent peak at 4.40 eV, where its cross-section for each volume is 41 μm² per μm³ and ε is 0.13 + 7.5i for the polarisation that absorbs most. The sphere's plasmon needs ε₁ near −3.5 and a small ε₂.", "From 0.41 eV to 1.77 eV, ε₁ is negative for one polarisation and positive for another, and that is the widest of several such stretches. But to count as hyperbolic it has to be larger in size than ε₂ in both, and no such range is 0.05 eV wide. Within that stretch it comes nearest at 0.70 eV, where ε is 17 + 36i across c and −35 + 42i along c.", "The remaining notes are on the crystal's structure and ground state.", "The crystal lies 60 meV per atom above another structure of this formula, one from Alexandria in space group P-62m."]}, "run_times": {"this_property": ["r²SCAN single point with independent-particle optics (6 atoms, 9×9×9 k-mesh, 89 bands, k·p interpolation between the k-points): 34 s on 4 vCPUs (AMD EPYC)."]}}